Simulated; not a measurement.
{"formula": "Na2Cd3Cl8", "space_group": "C2/m", "property": "band gap", "method": {"name": "HSE06, without phonons or spin–orbit coupling, but for the values that name the coupling", "program": "dft"}, "notes": ["Coordinates of k are in the reciprocal axes of the conventional cell."], "structure": {"cell": {"a": 13.841, "b": 7.641, "c": 6.558, "beta": 108.04}, "sites": [["Na", "4i", 0.2657, 0, 0.8472], ["Cd", "2a", 0, 0, 0], ["Cd", "4h", 0, 0.2612, 0.5], ["Cl", "4i", 0.1111, 0, 0.4117], ["Cl", "4i", 0.384, 0, 0.5758], ["Cl", "8j", 0.1149, 0.2352, 0.902]], "relaxed_in": "r²SCAN+rVV10", "starting_structure": "a calculated one from the Alexandria database"}, "values": {"band_gap_eV": 5.07, "gap_type": "direct", "valence_top_at": "Γ", "conduction_bottom_at": "Γ", "least_direct_gap_eV": 5.07, "band_gap_with_spin_orbit_eV": 5.07}, "ground_state": {"method": "r²SCAN+rVV10", "program": "dft", "energy_above_hull_meV_per_atom": 16, "band_gap_eV": 4.26, "magnetic_order": "none"}, "notes_on_the_results": {"notes": ["The valence bands are as high at the zone-boundary point k = (1, 0, 0), to within 0.01 eV.", "Spin–orbit coupling doesn't change the gap in r²SCAN on this structure, and so is taken not to change HSE06's."], "on_the_method": {"known_error": "In our tests on ten ionic halides to which it gave 4 to 6 eV, HSE06 was 1.1 to 2.6 eV narrower than the measured band gap."}}, "run_times": {"this_property": ["HSE06 single point with band energies (13 atoms, 24 k-points, bands at 5 k-points): 14 s on 16 vCPUs (Intel Xeon).", "r²SCAN single point (13 atoms, 32 k-points): 6 s on 4 vCPUs (AMD EPYC).", "r²SCAN single point (13 atoms, 135 k-points): 6 s on 16 vCPUs (AMD EPYC).", "r²SCAN single point with band energies (13 atoms, 32 k-points, bands at 92 k-points): 15 s on 16 vCPUs (Intel Xeon).", "r²SCAN single point with band energies, 2 runs (13 atoms, 32 k-points): 8 s (bands at 17 k-points) and 18 s (bands at 20 k-points) on 4 vCPUs.", "r²SCAN+SOC single point with band energies (13 atoms, 32 k-points, with a search for the band edges over many further k-points): 27 s on 16 vCPUs (AMD EPYC).", "Together these used 19 vCPU-minutes.", "Of these, the runs added for a study of the band edges with spin–orbit coupling (methods run: r²SCAN, r²SCAN+SOC) used 15 vCPU-minutes.", "A calculation may also rest on runs that weren't added for it."]}}